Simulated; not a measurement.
{"material": "A free film of polar orthorhombic (Pca2₁) ZrO2 with (101) faces, 8 layers of cations thick, in a 1×2 cell, at its crystal's own lattice, with 1 × (F⁻ added on the polarisation's positive face and O replaced by F on its negative one) in the cell", "series": ["A free film of polar orthorhombic (Pca2₁) ZrO2 with (101) faces, 8 layers of cations thick, in a 1×2 cell, at its crystal's own lattice. What changes is what cancels the polarisation's bound charge.", "A free film of a compound in the phase polar orthorhombic (Pca2₁) with (101) faces, 8 layers of cations thick, in a 1×2 cell, at its crystal's own lattice, with 1 × (F⁻ added on the polarisation's positive face and O replaced by F on its negative one) in the cell. What changes is the compound.", "A free film of polar orthorhombic (Pca2₁) ZrO2 with (101) faces, 8 layers of cations thick, in a 1×2 cell, at its crystal's own lattice, with n × (F⁻ added on the polarisation's positive face and O replaced by F on its negative one) in the cell. What changes is the number n."], "method": "Plane-wave PAW DFT in VASP 6.6.1, with static nuclei and a 600 eV cutoff, on a neutral periodic film of Zr32O63F2 with 14 Å of vacuum and a dipole correction. It was cut from the crystal's r²SCAN+rVV10 structure (indexed on a cell of 5.273, 5.062 and 5.085 Å at 90.0°, 90.0° and 90.0°), with a face of 5.062 × 14.651 Å at 90.0°. Energies are on a 2×1 k-mesh that is shifted off Γ. Levels are on a 2×1 one with Γ, which can miss a band's edge, and so are HSE06's energies, as differences from r²SCAN+rVV10's. One-shot HSE06 is HSE06's energy and levels on r²SCAN+rVV10's orbitals, without self-consistency. There is no vibrational energy, substrate or electrode. The learned potential PET-MAD, with an electrostatic term of ours, relaxed 835 arrangements of a face on 1 cut of the crystal, with the inside held, and then 48 whole films. It also relaxed 3 starts made from the forms that like films take at another thickness or strain, in a smaller cell or in a like compound. With steps from PET-MAD, r²SCAN+rVV10 relaxed 4 structures, and this is the lowest that keeps the phase. The others ended +0.09, +0.10 and +0.11 eV from it. No larger cell was searched, and no other phase unless this film or a like one fell into it. Its cations were cut only as they can be in the face's smallest cell. Every atom was free, with no symmetry. The other functionals' values are single points on that structure and on its crystal's. By our own marks, a film keeps its phase if at most a twentieth of its middle layers' bonds break, as few are new, and as vectors they lie within 0.35 Å of the crystal's on average. A bond that moves by over 1.2 Å counts as broken.", "known_errors": ["We have no measured energy for this sort of ending.", "The crystals' ionisation energies in HSE06, one-shot or self-consistent, against 9 from photoemission on oxides and GaN: 7% off on average (our mark is 10%), and 3 are too large in size; the changes between them are 71% off (mark 50%), and 24 of 27 go the right way. This missed our marks.", "A search with twice the effort, from another seed, found a lower form, by over 0.02 J/m², in 3 of 34 films with an ending or moved ions that keep their phase. The largest gain was 0.09 J/m², or 8% of their mean surface energy.", "The records give the forms so found, but a film with no such start may have missed as much.", "In PBEsol, Quantum ESPRESSO's energies for each area differ from VASP's by 1.1% on average, in 82 of our bare films.", "On average over the 319 of our bare ZrO2 films that had both, one-shot HSE06 differs from self-consistent HSE06 by 0.2% in the energy for each area, +0.05 eV (+0.6%) in the ionisation energy and +0.12 eV (+2.4%) in the gap."], "doubts": ["Some of these results are doubtful; see the notes after them."], "thickness_at_the_crystal's_density_nm": 1.46, "r²SCAN+rVV10_phase": "Of the 162 bonds that its middle has as cut, it has broken 2, and it has made 3 new. As vectors they lie 0.23 Å from the crystal's. The coordination there is 6.6. So it keeps its phase.", "energies": {"about": "The film's energy over that of its crystal and the gases, for the area of its two faces, so it's their mean. The cell takes up 2 HF and gives off 1 H2O, as free molecules at 0 K.", "excess_energy_J_per_m2": {"r²SCAN+rVV10": 1.612, "r²SCAN": 1.369, "PBEsol": 1.275, "LDA": 1.482, "one-shot HSE06": 1.243, "spread_as_percent_of_the_main_value": 23}, "the_compound's_usual_phase": "monoclinic (P2₁/c)", "the_film's_energy_over_that_phase's_crystal_and_the_gases_meV_per_cation": {"r²SCAN+rVV10": 501.1, "r²SCAN": 445.9, "PBEsol": 421.0, "LDA": 468.8, "one-shot HSE06": 422.0}, "its_own_crystal's_part_of_that_meV_per_cation": {"r²SCAN+rVV10": 34.8, "r²SCAN": 50.0, "PBEsol": 52.3, "LDA": 40.1, "one-shot HSE06": 62.4}, "energy_of_the_change_from_the_bare_film_eV": {"for": "each pair of charges", "r²SCAN+rVV10": -4.918, "r²SCAN": -4.93, "PBEsol": -4.714, "LDA": -5.008, "one-shot HSE06": -4.973, "methods_agree_on_the_sign": "yes"}}, "r²SCAN+rVV10_stress": {"about": "The film's stress beyond its crystal's, as the mean of its two faces. It's positive where a face would shrink, and x is along the cell's first axis.", "excess_stress_N_per_m": {"xx": -3.04, "yy": 3.07, "xy": 0.48}}, "r²SCAN+rVV10_polarisation": {"the_crystal's_bound_charge_by_formal_charges": "1.82 e on each face of the cell (39 μC/cm²), positive on the bottom", "opposite_charge_of_the_moved_ions_e": 1, "cations'_mean_shift_against_the_anions_along_x_y_and_the_normal_A": {"in_the_crystal": [0.0, -0.201, -0.208], "in_the_film's_middle": [-0.01, -0.168, -0.115]}, "about_that_shift": "The film's is the crystal's, plus the mean change in each middle cation's offset from the centre of the 8 anions that are its nearest in the unstrained crystal.", "that_shift_in_the_middle_along_the_crystal's_as_percent_of_it": 69}, "levels_eV": {"the_top's_vacuum_over_the_bottom's": {"r²SCAN+rVV10": 0.12, "r²SCAN": 0.12, "PBEsol": 0.12, "LDA": 0.12}, "about_the_edges": "Against the vacuum beside each face. The film's own edges are its last filled and first empty levels, wherever in the film they lie. The crystal's edges are those of the bulk, placed by the mean potential at the middle layers' cations, so they leave out surface states and confinement.", "the_film's_own_edges": {"r²SCAN+rVV10": {"top": {"ionisation_energy": 7.0, "electron_affinity": 3.29}, "bottom": {"ionisation_energy": 6.88, "electron_affinity": 3.17}, "gap": 3.71}, "one-shot HSE06": {"top": {"ionisation_energy": 7.76, "electron_affinity": 2.83}, "bottom": {"ionisation_energy": 7.64, "electron_affinity": 2.72}, "gap": 4.92}}, "the_crystal's_edges": {"r²SCAN+rVV10": {"top": {"ionisation_energy": 7.51, "electron_affinity": 3.12}, "bottom": {"ionisation_energy": 7.39, "electron_affinity": 3.01}, "gap": 4.38}, "one-shot HSE06": {"top": {"ionisation_energy": 8.25, "electron_affinity": 2.65}, "bottom": {"ionisation_energy": 8.14, "electron_affinity": 2.53}, "gap": 5.6}}, "change_in_the_crystal's_ionisation_energy_from_the_bare_film_as_the_faces'_mean": {"r²SCAN+rVV10": 0.66, "one-shot HSE06": 0.66, "methods_agree_on_the_sign": "yes"}}, "r²SCAN+rVV10_structure": {"about": "Coordinations are Hoppe's effective ones, with their weighted bond lengths. An anion's charge is Bader's, with its hydrogens'. A face's anions are those down to 1.2 Å under its outer layer of cations.", "space_group_within_0.05_A": "P1", "its_cut_leaves_two_like_faces": false, "the_crystal": {"coordination": 6.8, "bond_A": 2.148, "bader_charge_e": 2.68, "anions": ["8 O on 3 cations at 2.12 Å, -1.33 e", "8 O on 4 cations at 2.19 Å, -1.35 e"]}, "layers_of_cations_from_the_top": {"coordination": [5.2, 6.3, 6.7, 6.6, 6.6, 6.5, 6.4, 5.6], "bond_A": [2.078, 2.134, 2.146, 2.141, 2.137, 2.132, 2.132, 2.098], "bader_charge_e": [2.62, 2.68, 2.69, 2.68, 2.68, 2.68, 2.66, 2.64]}, "spacings_between_them_A": [1.637, 1.941, 1.822, 1.872, 1.699, 2.129, 1.365], "their_changes_from_the_crystal's_percent": [-10.6, 6.1, -0.4, 2.3, -7.2, 16.3, -25.4], "each_face's_anions_and_any_foreign_ones_inside": {"top": ["1 F on 1 cation at 1.92 Å, -0.71 e", "2 O on 2 cations at 2.01 Å, -1.25 e", "7 O on 3 cations at 2.13 Å, -1.32 e"], "bottom": ["1 F on 1 cation at 1.92 Å, -0.71 e", "1 O on 2 cations at 1.99 Å, -1.23 e", "8 O on 3 cations at 2.13 Å, -1.31 e"]}, "cell_A": [[5.062, 0.0, 0.0], [0.0, 14.651, 0.0], [0.0, 0.0, 30.7]], "fractional_positions": {"F": "0.8148 0.6129 0.7715; 0.1410 0.5175 0.2285", "O": "0.8627 0.9874 0.7372; 0.4852 0.7536 0.7158; 0.5687 0.2367 0.7128; 0.0687 0.3028 0.7106; 0.5661 0.5003 0.7054; 0.9644 0.7710 0.7039; 0.4350 0.0007 0.7016; 0.0689 0.6062 0.6786; 0.0328 0.1145 0.6726; 0.4675 0.3646 0.6508; 0.9198 0.9217 0.6493; 0.4415 0.8663 0.6491; 0.9560 0.4207 0.6491; 0.5294 0.6364 0.6481; 0.5092 0.1295 0.6456; 0.9441 0.2480 0.6156; 0.9483 0.7451 0.6124; 0.5481 0.4980 0.5947; 0.5338 0.9958 0.5914; 0.0724 0.5521 0.5898; 0.0515 0.0514 0.5855; 0.4780 0.7569 0.5847; 0.4839 0.2613 0.5842; 0.0680 0.3769 0.5534; 0.0596 0.8762 0.5533; 0.4756 0.6241 0.5329; 0.4717 0.1258 0.5326; 0.9457 0.1842 0.5288; 0.9477 0.6757 0.5278; 0.5455 0.3933 0.5269; 0.5358 0.8860 0.5265; 0.9732 0.5060 0.4888; 0.9801 0.0005 0.4858; 0.5477 0.2577 0.4739; 0.5182 0.7516 0.4723; 0.4908 0.0161 0.4698; 0.4859 0.5192 0.4679; 0.0389 0.8008 0.4679; 0.0725 0.3157 0.4669; 0.0794 0.1418 0.4389; 0.0361 0.6342 0.4279; 0.4435 0.8836 0.4156; 0.4669 0.3859 0.4140; 0.5567 0.1458 0.4107; 0.9264 0.9286 0.4068; 0.5198 0.6434 0.4050; 0.9291 0.4421 0.4038; 0.0097 0.2575 0.3639; 0.9518 0.7640 0.3633; 0.0453 0.0643 0.3598; 0.5101 0.0162 0.3568; 0.5075 0.2727 0.3523; 0.4156 0.5095 0.3520; 0.4407 0.7752 0.3518; 0.8864 0.5378 0.3273; 0.9568 0.9151 0.3065; 0.9683 0.3766 0.2999; 0.3325 0.6447 0.2970; 0.4655 0.1418 0.2959; 0.4286 0.9024 0.2937; 0.4514 0.3894 0.2905; 0.9800 0.1563 0.2905; 0.8279 0.7234 0.2863", "Zr": "0.7380 0.6441 0.7120; 0.7084 0.1017 0.7078; 0.7081 0.8818 0.7049; 0.7322 0.3688 0.7010; 0.2470 0.2421 0.6605; 0.2464 0.7415 0.6589; 0.2939 0.5057 0.6498; 0.2532 0.0026 0.6433; 0.7462 0.3700 0.5927; 0.7296 0.8665 0.5927; 0.7392 0.6342 0.5871; 0.7317 0.1374 0.5871; 0.2693 0.5003 0.5351; 0.2729 0.9975 0.5331; 0.2643 0.7615 0.5275; 0.2737 0.2649 0.5265; 0.7411 0.1296 0.4745; 0.7383 0.6306 0.4729; 0.7447 0.3941 0.4656; 0.7303 0.8893 0.4653; 0.2344 0.0170 0.4157; 0.2906 0.2553 0.4149; 0.2509 0.7533 0.4133; 0.2571 0.5191 0.4131; 0.6852 0.8882 0.3511; 0.7024 0.4052 0.3477; 0.7325 0.1488 0.3453; 0.6590 0.6512 0.3355; 0.2368 0.0261 0.3052; 0.2193 0.2666 0.3048; 0.1609 0.7827 0.3021; 0.2011 0.4996 0.2896"}}, "notes_on_the_results": {"doubts": ["By formal charges, the crystal's polarisation and any moved ions leave over 11 μC/cm² on each face. So its energy and stress include those of the field and the changed polarisation throughout it, and aren't its faces' own.", "The bare film that its change counts from is only metastable, 0.24 J/m² over one that has left the phase, in r²SCAN+rVV10."]}, "run_times": ["a crystal's r²SCAN+rVV10 relaxation in VASP, with steps from PET-MAD, 10 runs (12 to 24 atoms): 274 to 1,537 s each on 16 vCPUs (AMD EPYC, Intel Xeon).", "a search of the faces with the learned potential PET-MAD, 5 runs (48 to 97 atoms): 233 to 726 s each on 16 vCPUs (AMD EPYC, Intel Xeon).", "a film's r²SCAN+rVV10 relaxation in VASP, with steps from PET-MAD, 5 runs (97 atoms): 1,802 to 2,459 s each on 32 vCPUs (AMD EPYC, Intel Xeon).", "relaxations with the learned potential PET-MAD, 6 runs (48 to 97 atoms): 41 to 98 s each on 8 vCPUs (AMD EPYC, Intel Xeon).", "a film's single points in VASP, in r²SCAN+rVV10, r²SCAN, PBEsol and the LDA, with Bader's charges by critic2 (97 atoms): 2,188 s on 32 vCPUs (AMD EPYC).", "a film's one-shot HSE06 single point in VASP, after one in r²SCAN+rVV10 (97 atoms): 1,629 s on 32 vCPUs (AMD EPYC).", "a crystal's single points in VASP, in r²SCAN+rVV10, r²SCAN, PBEsol and the LDA, with Bader's charges by critic2, 3 runs (12 to 24 atoms): 179 to 388 s each on 16 vCPUs (AMD EPYC).", "a crystal's one-shot HSE06 single point in VASP, after one in r²SCAN+rVV10 (24 atoms): 204 s on 16 vCPUs (AMD EPYC).", "a crystal's one-shot HSE06 single point in VASP, after one in r²SCAN+rVV10, 3 runs (12 atoms): 143 to 197 s each on 8 vCPUs (AMD EPYC, Intel Xeon).", "a film's r²SCAN+rVV10 relaxation in VASP, with steps from PET-MAD, 9 runs (48 atoms): 327 to 2,246 s each on 16 vCPUs (AMD EPYC, Intel Xeon).", "a film's single points in VASP, in r²SCAN+rVV10, r²SCAN, PBEsol and the LDA, with Bader's charges by critic2 (48 atoms): 730 s on 16 vCPUs (AMD EPYC).", "a film's one-shot HSE06 single point in VASP, after one in r²SCAN+rVV10 (48 atoms): 880 s on 16 vCPUs (AMD EPYC).", "a film's HSE06 single point in VASP, after one in r²SCAN+rVV10 (48 atoms): 4,817 s on 32 vCPUs (Intel Xeon).", "a crystal's single points in VASP, in r²SCAN+rVV10, r²SCAN, PBEsol and the LDA, with Bader's charges by critic2 (12 atoms): 180 s on 8 vCPUs (AMD EPYC).", "a crystal's HSE06 single point in VASP, after one in r²SCAN+rVV10 (12 atoms): 1,358 s on 32 vCPUs (AMD EPYC).", "a crystal's r²SCAN+rVV10 relaxation in VASP, with steps from PET-MAD, 2 runs (12 atoms): 330 to 446 s each on 8 vCPUs (Intel Xeon).", "a molecule's r²SCAN+rVV10 relaxation in VASP, and its single points in the other functionals, 2 runs (2 to 3 atoms): 457 to 496 s each on 16 vCPUs (AMD EPYC)."]}